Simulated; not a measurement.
{"defect": "a vacancy of O", "place": "0.8 Å into the amorphous La₂O₃ from interface 2, amorphous La₂O₃ over amorphous SiO₂", "stack": "amorphous La₂O₃ on amorphous SiO₂", "series": ["the O vacancy in a stack of amorphous La₂O₃ on amorphous SiO₂, by its depth at interface 2, amorphous La₂O₃ over amorphous SiO₂"], "model": "The clean cell has 195 atoms and is 11.0 × 11.0 Å in the plane. It repeats 13 Å of amorphous La₂O₃ and 13 Å of amorphous SiO₂, with no vacuum. The periodic stack has 13 Å of amorphous La₂O₃ and 13 Å of amorphous SiO₂, with two abrupt interfaces and no hydrogen. Both glasses were melted and quenched together, with walls to keep their cations from mixing, on the learned potential NEP89, and then annealed on the learned potential PET-MAD, while a restraint kept the layers from polarising along the normal. This one was chosen from 8 that r²SCAN relaxed, by their energies, gaps, built-in fields and odd coordinations. r²SCAN aged it by keeping whichever of 280 local disturbances lowered it, and relaxed its atoms and its period at a fixed area. It is one model of many possible local structures.", "method": "Plane-wave PAW DFT in our DFT code, with waves that fade out about a cutoff of 510 eV and end at 561, the one k-point (¼, ¼, ¼) and 0.01 eV of Gaussian smearing. The meta-GGA r²SCAN and the screened hybrid HSE06 each relaxed all the atoms, at a fixed lattice. The learned potential PET-MAD, which knows no charge, relaxed 46 starts near this site and proposed 8 forms. Rough neutral single points, and then the relaxed states' orbitals, suggested which charges could be stable with the Fermi level between about -1.6 and 5.3 eV on HSE06's scale below. No charge past ±4 was tried, nor past ±2 in a cell that differs from the clean one only by an O atom or an added H. r²SCAN relaxed the likeliest forms, and some that were built by rule, with the charge +2, +1 or 0. In each charge that it held, it also relaxed any new form among the lowest two that another learned potential found from those forms and 32 or more distortions. That search had two rounds, whose starts and forms are counted together, repeats included. The second had more and other distortions, and handed up to twice as many forms to r²SCAN. HSE06 relaxed the lowest of them and further starts, with the charge +2, +1 or 0. Each charge's lowest state was then solved again, in every functional, with a free spin and a search for lower electronic states. A charge counts only if it stays at the defect. Its periodic images are removed by this study's own solution of Komsa and Pasquarello's model, with a Gaussian charge and a fitted dipole between layers of calculated permittivity, lined up at the far atoms. As a check, HSE06 relaxed each state again in a cell of twice the area, without that search. A layer's band edges are calculated apart, in the same functional on a k-mesh, and lined up by the potential at its inner atoms. They are the bulk material's, and lack a thin layer's confinement, though a monolayer's are those of the lone sheet. A crystal's have r²SCAN's shift from spin–orbit coupling, which nothing else has, and a glass's lie in the tails of its bands. No energy has vibrations or temperature.", "known_errors": "Against 10 measured levels of dangling bonds at Si and SiC under SiO₂, HSE06 was 0.58 eV off on average (28% of the gap). That failed our check, as it did no better between like cases than predicting no change. On Si its +1/0 levels were on average 0.31 eV too low (28%), and its 0/−1 levels 0.13 eV too high (12%). On SiC those of a C adatom over a second-layer C, which may not be the measured centre, were 2.01 eV too high (62%). Against 46 measured levels of main-group defects in bulk crystals, placed in the middle of such stacks' channels, HSE06 gave a value for 43, and was 0.13 eV off on average (7% of the gap). That missed our marks, but beat predicting no change between like cases. Against 24 measured levels of transition metals placed likewise, HSE06 was 0.18 eV off on average (13% of the gap). That passed our check. Against 9 measured levels in insulators, which are less surely assigned, HSE06 gave a value for 7, and was 0.54 eV off on average (8% of the insulator's calculated gap), mostly too low. That missed our marks, but beat predicting no change between like cases. Against 36 measured valence offsets at insulators, HSE06 was 0.73 eV off on average (36% of their size), mostly too low. That missed our marks, but beat predicting no change between like cases. HSE06's isotropic hyperfine couplings were a median of 22% from 9 measured ones. That missed our marks, but beat predicting no change between like cases. A 4×4 k-mesh moved r²SCAN's formation energies of seven defects by up to 0.03 eV (about 1%) in a stack on Si that is 12 Å wide, and a Si vacancy's by 0.18 eV (about 5%) in one of 11 Å. The search for forms had one round unless the method says two, and it can miss a lower one, above all in a glass. After one round, a harder search put some charge over 0.1 eV lower in r²SCAN in 18 of 70 random defects, by 0.55 eV on average (19% of those formation energies) and up to 1.3. After two, a third round did so in 8 of 50 others, by 0.47 eV on average (23% of those formation energies) and up to 1.0. A state with fewer than two unpaired electrons had our DFT code's light search for lower electronic states, and its standard one lowered none of 180 such states. In 139 defects, VASP's r²SCAN levels on the same structures differed by 0.02 eV on average (0.8% of the first layer's HSE06 gap).", "notes": ["In HSE06's charge +1 every held start rebonded, so that the defect left the site at which it was made, or spread into the glass. A level to a charge that stayed includes that rearrangement, which needn't be undone when the carrier returns.", "In r²SCAN charge +2 lies 3.65 eV lower, by its relaxation alone, once the defect has moved to a site nearby, which isn't counted here.", "In HSE06's charge +1 the atoms that have moved or rebonded reach nearly or right across the cell, so that form may need its own periodic images. A cell of twice the area gave no check of it.", "No vacancy was annealed. An ionic glass can close up around an ionised one, so charge +2 may reach lower forms, which would raise its levels. In two bulk cells of amorphous IGZO, anneals gained 0.5 to 0.9 eV, though much of that may have been the glass's own ageing."], "conventions": "Edges, levels and orbitals count from each functional's own valence edge of amorphous La₂O₃, where that layer comes nearest to the defect. A formation energy has the Fermi level there, and exchanges atoms with O₂ molecules. Atoms keep their numbers in the clean stack. The near atoms' places count from the defect's centre, with z across the layers. Each is at its periodic image nearest that, so a bond may cross the cell's edge. An IAO charge is an atom's charge in our DFT code's intrinsic atomic orbitals. A distortion includes any shift of whole layers against each other, which so small a cell can exaggerate.", "the_site_in_the_clean_stack_in_HSE06": {"atoms": [{"atom": "O189", "bonds_angstrom": ["Si 1.601", "La 2.432", "La 2.483", "La 2.890"], "bond_angles_degrees": [89.9, 98.0, 99.4, 104.4, 125.5, 131.6], "iao_charge": -0.83}], "distances_between_its_neighbours_angstrom": [3.3, 3.65, 3.69, 3.71, 4.11, 4.21]}, "band_edges_eV": {"HSE06": {"amorphous La₂O₃": {"valence": 0.0, "conduction": 4.72}, "amorphous SiO₂": {"valence": -2.15, "conduction": 5.32}}, "HISS": {"amorphous La₂O₃": {"valence": 0.0, "conduction": 5.35}, "amorphous SiO₂": {"valence": -2.45, "conduction": 6.09}}, "TASK": {"amorphous La₂O₃": {"valence": 0.0, "conduction": 4.85}, "amorphous SiO₂": {"valence": -2.22, "conduction": 6.28}}, "r²SCAN": {"amorphous La₂O₃": {"valence": 0.0, "conduction": 3.73}, "amorphous SiO₂": {"valence": -2.03, "conduction": 4.34}}}, "lowest held charges as the Fermi level rises through the gap of amorphous La₂O₃": {"HSE06": ["+2", "+1", "0"], "HISS": ["+2", "+1", "0"], "TASK": ["+2", "+1", "0"], "r²SCAN": ["+2", "+1", "0"]}, "charge_transition_levels": [{"charges": "+2/+1", "eV": {"HSE06": 1.64, "HISS": 2.07, "TASK": 1.25, "r²SCAN": 0.79}, "against amorphous La₂O₃": {"in the gap": ["HSE06", "HISS", "TASK", "r²SCAN"]}, "in_HSE06": {"both_charges_can_be_the_lowest": true, "mass_weighted_distortion_angstrom_root_u": 22.8, "note": "The two charges differ in their bonds, so the distortion and any relaxation energy include that rebonding, which may have a barrier.", "from the edges of amorphous La₂O₃, eV": {"over_valence": 1.64, "under_conduction": 3.08}, "from the edges of amorphous SiO₂, eV": {"over_valence": 3.79, "under_conduction": 3.68}, "at the fixed atoms of charge +2": {"vertical_level_eV": 4.73}, "at the fixed atoms of charge +1": {"vertical_level_eV": 2.37}}}, {"charges": "+1/0", "eV": {"HSE06": 2.25, "HISS": 2.74, "TASK": 1.55, "r²SCAN": 1.55}, "against amorphous La₂O₃": {"in the gap": ["HSE06", "HISS", "TASK", "r²SCAN"]}, "in_HSE06": {"both_charges_can_be_the_lowest": true, "mass_weighted_distortion_angstrom_root_u": 15.8, "note": "The two charges differ in their bonds, so the distortion and any relaxation energy include that rebonding, which may have a barrier.", "from the edges of amorphous La₂O₃, eV": {"over_valence": 2.25, "under_conduction": 2.47}, "from the edges of amorphous SiO₂, eV": {"over_valence": 4.41, "under_conduction": 3.07}, "at the fixed atoms of charge 0": {"vertical_level_eV": 0.46}}}], "charge_states": [{"charge": "+2", "formation_energy_eV": {"HSE06": 1.8, "HISS": 1.29, "r²SCAN": 3.55}, "in_HSE06": {"net_spin_moment_mu_B": 0, "atoms": [{"atom": "Si122", "bonds_angstrom": {"O170": 1.548, "O40": 1.615, "O191": 1.623, "O59": 1.789}, "bond_angles_degrees": [86.8, 104.6, 111.4, 112.9, 117.2, 119.0], "iao_charge": 1.72, "iao_charge_in_the_clean_stack": 1.7}, {"atom": "La30", "bonds_angstrom": {"O86": 2.24, "O57": 2.319, "O56": 2.342, "O176": 2.569, "O83": 2.659, "O51": 2.778, "O174": 2.912}, "iao_charge": 1.2, "iao_charge_in_the_clean_stack": 1.19}, {"atom": "La22", "bonds_angstrom": {"O195": 2.319, "O56": 2.348, "O132": 2.367, "O128": 2.48, "O58": 2.492, "O137": 2.733}, "iao_charge": 1.09, "iao_charge_in_the_clean_stack": 1.11}, {"atom": "La26", "bonds_angstrom": {"O128": 2.263, "O39": 2.376, "O176": 2.441, "O154": 2.475, "O193": 2.56, "O52": 2.592, "O40": 3.02}, "iao_charge": 1.16, "iao_charge_in_the_clean_stack": 1.19}, {"atom": "La8", "bonds_angstrom": {"O153": 2.3, "O132": 2.314, "O66": 2.368, "O178": 2.458, "O168": 2.572, "O195": 3.038}, "iao_charge": 1.11, "iao_charge_in_the_clean_stack": 1.1}, {"atom": "O56", "bonds_angstrom": {"La30": 2.342, "La22": 2.348, "La10": 2.362}, "bond_angles_degrees": [104.4, 111.5, 122.0], "iao_charge": -0.72, "iao_charge_in_the_clean_stack": -0.73}, {"atom": "La16", "bonds_angstrom": {"O76": 2.269, "O195": 2.34, "O55": 2.414, "O47": 2.454, "O137": 2.535}, "iao_charge": 1.11, "iao_charge_in_the_clean_stack": 1.1}, {"atom": "O87", "bonds_angstrom": {"La35": 2.259, "La32": 2.317, "La10": 2.344}, "bond_angles_degrees": [108.3, 119.4, 127.7], "iao_charge": -0.69, "iao_charge_in_the_clean_stack": -0.69}], "distances_across_the_defect_angstrom": {"Si122–La26": 3.71, "La30–La22": 3.88, "La30–La26": 4.41, "La22–La26": 4.42, "Si122–La30": 4.43, "Si122–La22": 4.5}, "new_bonds_angstrom": {"O59–Si122": 1.79}, "broken_bonds_angstrom": {"La8–O56": 3.31, "La16–O87": 3.31, "La23–O81": 3.17}, "largest_move_of_a_host_atom_angstrom": {"within 5 Å": 0.92, "beyond": 0.55}, "localised_orbitals": [{"eV": 4.44, "spin": "both", "filling": 0.0, "share_on_the_near_atoms": 0.46, "largest_shares": {"La30": 0.09, "La21": 0.07, "La22": 0.06, "O191": 0.05}}, {"eV": 4.66, "spin": "both", "filling": 0.0, "share_on_the_near_atoms": 0.43, "largest_shares": {"La29": 0.09, "La30": 0.08, "La2": 0.07, "La22": 0.07}}], "included_correction_for_periodic_images_eV": 0.15, "near_atoms_angstrom": {"La30": [2.32, 0.38, -0.36], "O191": [-0.58, -1.82, -1.52], "Si122": [-1.79, -0.74, -1.57], "O128": [-1.34, 1.38, 1.78], "La22": [-0.03, -0.57, 2.57], "O176": [0.99, 2.56, -0.12], "O40": [-1.34, 0.62, -2.32], "O170": [-2.71, -0.59, -0.33], "O56": [2.09, 0.24, 1.97], "La26": [-1.45, 2.65, -0.09], "O57": [2.01, -1.11, -2.11], "O137": [-0.58, -3.12, 1.73], "O53": [2.0, -3.31, -0.57], "Si104": [-0.98, -2.62, -2.89], "O86": [3.93, -1.03, 0.31], "Si112": [2.44, -2.62, -1.95], "O59": [-2.51, -1.75, -2.85], "La29": [-2.9, -2.52, 1.73], "O174": [2.47, 2.6, -2.23], "Si92": [-2.48, 1.53, -3.13], "O58": [-2.24, -1.22, 3.54], "O132": [-0.07, 1.1, 4.24], "O52": [-3.16, 2.42, -2.02], "O51": [3.59, 2.81, 0.1], "O195": [1.15, -1.76, 4.18], "O154": [-0.78, 4.52, -1.56], "O39": [-1.22, 4.5, 1.39], "O193": [-3.87, 2.87, 0.71], "O83": [4.37, 0.85, -1.99], "La10": [4.08, -0.8, 2.7], "La16": [0.95, -4.01, 3.55], "O66": [1.95, 3.05, 4.11], "La8": [2.03, 0.95, 5.21], "O87": [3.99, -3.14, 2.58], "O76": [1.82, -5.23, 1.85], "La32": [3.76, -4.45, 0.68], "O178": [3.83, -0.72, 5.18], "O168": [0.57, -0.36, 6.86], "O55": [-0.06, 5.19, 4.81], "O47": [2.74, -4.2, 5.22], "O153": [2.4, 2.32, 7.02], "La35": [4.98, -4.37, 4.19]}}, "change of HSE06's formation energy in a cell of twice the area, eV": 0.08}, {"charge": "+1", "formation_energy_eV": {"HSE06": 3.44, "HISS": 3.36, "r²SCAN": 4.34}, "in_HSE06": {"net_spin_moment_mu_B": 1, "atoms": [{"atom": "Si122", "bonds_angstrom": {"O170": 1.613, "O191": 1.675, "O40": 1.678, "O57": 1.726}, "bond_angles_degrees": [97.0, 97.8, 106.6, 106.8, 112.8, 131.3], "iao_charge": 1.59, "iao_charge_in_the_clean_stack": 1.7}, {"atom": "La30", "bonds_angstrom": {"O86": 2.25, "O56": 2.318, "O83": 2.589, "O51": 2.616, "O57": 2.707, "O176": 2.721, "O174": 2.803}, "iao_charge": 0.96, "iao_charge_in_the_clean_stack": 1.19}, {"atom": "La22", "bonds_angstrom": {"O132": 2.341, "O195": 2.35, "O58": 2.459, "O128": 2.47, "O170": 2.501, "O56": 2.513}, "iao_charge": 1.07, "iao_charge_in_the_clean_stack": 1.11}, {"atom": "La26", "bonds_angstrom": {"O128": 2.253, "O39": 2.418, "O176": 2.462, "O154": 2.48, "O52": 2.556, "O193": 2.688, "O40": 3.058}, "iao_charge": 1.14, "iao_charge_in_the_clean_stack": 1.19}, {"atom": "La9", "bonds_angstrom": {"O193": 2.184, "O160": 2.313, "O52": 2.432, "O51": 2.471, "O182": 2.95}, "iao_charge": 1.28, "iao_charge_in_the_clean_stack": 1.26}, {"atom": "O83", "bonds_angstrom": {"Si91": 1.61, "La21": 2.579, "La30": 2.589}, "bond_angles_degrees": [91.6, 99.2, 169.0], "iao_charge": -0.89, "iao_charge_in_the_clean_stack": -0.9}, {"atom": "La10", "bonds_angstrom": {"O87": 2.305, "O56": 2.358, "O86": 2.397, "O178": 2.452, "O81": 2.652, "O75": 2.739}, "iao_charge": 1.14, "iao_charge_in_the_clean_stack": 1.1}, {"atom": "O195", "bonds_angstrom": {"La16": 2.309, "La22": 2.35, "La3": 2.421}, "bond_angles_degrees": [98.2, 112.2, 148.6], "iao_charge": -0.72, "iao_charge_in_the_clean_stack": -0.72}], "distances_across_the_defect_angstrom": {"Si122–La30": 3.39, "Si122–La26": 3.64, "La30–La22": 3.68, "Si122–La22": 3.72, "La22–La26": 4.08, "La30–La26": 4.13}, "new_bonds_angstrom": {"La6–O176": 2.88, "La22–O170": 2.5, "O57–Si122": 1.73}, "broken_bonds_angstrom": {"La9–O83": 3.21, "La10–O195": 3.5, "La16–O87": 3.43, "La21–O170": 4.36, "La22–O137": 3.37, "La32–O159": 3.53}, "largest_move_of_a_host_atom_angstrom": {"within 5 Å": 1.67, "beyond": 0.51}, "hirshfeld_spins": {"La30": 0.3, "Si122": 0.19, "La26": 0.12, "O170": 0.09}, "hyperfine_couplings_MHz": [{"atom": "La30", "isotope": "La-139", "isotropic": 444.8, "principal_values": [409.9, 422.2, 502.4]}, {"atom": "Si122", "isotope": "Si-29", "isotropic": -105.9, "principal_values": [-128.0, -95.1, -94.7]}, {"atom": "La26", "isotope": "La-139", "isotropic": 95.4, "principal_values": [85.6, 87.8, 112.8]}, {"atom": "O170", "isotope": "O-17", "isotropic": -74.3, "principal_values": [-103.2, -60.2, -59.5]}], "localised_orbitals": [{"eV": 3.01, "spin": "up", "filling": 1.0, "share_on_the_near_atoms": 0.9, "largest_shares": {"La30": 0.24, "Si122": 0.18, "O170": 0.15, "La26": 0.07}}, {"eV": 5.01, "spin": "down", "filling": 0.0, "share_on_the_near_atoms": 0.37, "largest_shares": {"La30": 0.08, "O170": 0.05, "Si122": 0.05, "La22": 0.04}}], "included_correction_for_periodic_images_eV": 0.06, "near_atoms_angstrom": {"O170": [-1.0, -0.78, 0.32], "Si122": [-0.34, -0.82, -1.15], "O57": [1.28, -1.15, -1.67], "O40": [-0.94, 0.36, -2.17], "La22": [0.15, -0.36, 2.5], "La30": [2.52, 0.68, -0.11], "La26": [-1.16, 2.54, -0.04], "O128": [-1.25, 1.62, 2.01], "O191": [-1.03, -2.27, -1.64], "O176": [1.24, 3.07, 0.09], "O56": [2.45, 0.6, 2.21], "Si92": [-2.29, 1.01, -2.85], "Si112": [2.13, -2.58, -1.81], "La29": [-2.56, -2.41, 1.53], "O53": [1.98, -3.3, -0.42], "O137": [-0.52, -3.57, 1.7], "O52": [-2.94, 2.03, -1.81], "O86": [4.01, -0.94, 0.35], "O174": [2.39, 2.6, -2.15], "O58": [-1.97, -1.2, 3.43], "Si104": [-1.33, -2.87, -3.1], "O132": [0.16, 1.17, 4.27], "O75": [-4.32, -0.63, 1.25], "O195": [1.29, -1.76, 4.0], "O83": [4.23, 0.76, -2.06], "O39": [-1.05, 4.43, 1.47], "O193": [-3.72, 2.97, 0.69], "O51": [3.85, 2.93, -0.02], "Si91": [3.42, 1.73, -3.06], "O154": [-1.02, 4.6, -1.42], "La10": [4.36, -0.7, 2.7], "La21": [-5.2, -0.89, -0.84], "La16": [1.06, -3.99, 3.46], "O87": [4.21, -2.99, 2.55], "La9": [-4.94, 3.21, -1.1], "O81": [5.21, 1.77, 3.19], "O182": [4.54, 2.8, -3.6], "O178": [4.0, -0.66, 5.13], "La3": [2.38, -2.04, 6.15], "O160": [-5.22, 5.47, -0.66]}}}, {"charge": "0", "formation_energy_eV": {"HSE06": 5.69, "HISS": 6.1, "r²SCAN": 5.89}, "in_HSE06": {"net_spin_moment_mu_B": 0, "atoms": [{"atom": "Si122", "bonds_angstrom": {"O170": 1.656, "O191": 1.692, "O40": 1.732, "La22": 3.378, "La30": 3.462}, "iao_charge": 1.02, "iao_charge_in_the_clean_stack": 1.7}, {"atom": "La30", "bonds_angstrom": {"O86": 2.257, "O57": 2.313, "O56": 2.423, "O176": 2.658, "O83": 2.702, "O174": 2.816, "O51": 2.887, "Si122": 3.462}, "iao_charge": 1.11, "iao_charge_in_the_clean_stack": 1.19}, {"atom": "La22", "bonds_angstrom": {"O195": 2.375, "O132": 2.379, "O56": 2.389, "O58": 2.502, "O128": 2.504, "O137": 2.843, "Si122": 3.378}, "iao_charge": 1.03, "iao_charge_in_the_clean_stack": 1.11}, {"atom": "La26", "bonds_angstrom": {"O128": 2.288, "O176": 2.42, "O39": 2.431, "O154": 2.453, "O52": 2.521, "O193": 2.703, "O40": 2.941}, "iao_charge": 1.13, "iao_charge_in_the_clean_stack": 1.19}], "distances_across_the_defect_angstrom": {"Si122–La26": 3.25, "Si122–La22": 3.38, "Si122–La30": 3.46, "La30–La22": 3.73, "La22–La26": 4.2, "La30–La26": 4.27}, "largest_move_of_a_host_atom_angstrom": {"within 5 Å": 0.26, "beyond": 0.13}, "localised_orbitals": [{"eV": 1.11, "spin": "both", "filling": 1.0, "share_on_the_near_atoms": 0.93, "largest_shares": {"Si122": 0.49, "O170": 0.11}}], "included_correction_for_periodic_images_eV": 0.0, "near_atoms_angstrom": {"Si122": [-0.97, -0.54, -0.74], "La30": [2.33, 0.43, -0.36], "O40": [-1.15, 0.51, -2.11], "La22": [0.06, -0.43, 2.47], "O170": [-2.48, -0.58, -0.05], "O191": [-0.84, -2.09, -1.39], "O128": [-1.32, 1.6, 1.98], "La26": [-1.32, 2.62, -0.07], "O176": [1.09, 2.75, 0.04], "O57": [1.96, -1.1, -2.06], "O56": [2.26, 0.42, 2.06], "O137": [-0.46, -3.13, 1.77], "O53": [2.02, -3.24, -0.45], "Si92": [-2.39, 1.24, -2.88], "Si112": [2.39, -2.6, -1.87], "La29": [-2.73, -2.46, 1.67], "Si104": [-1.22, -2.67, -2.84], "O174": [2.39, 2.58, -2.17], "O86": [4.07, -0.86, 0.28], "O52": [-3.03, 2.32, -1.9], "O58": [-2.07, -1.18, 3.55], "O132": [0.1, 1.18, 4.22], "O195": [1.35, -1.62, 4.07], "O51": [3.7, 2.93, 0.05], "O154": [-0.77, 4.53, -1.51], "O193": [-3.88, 2.85, 0.75], "O39": [-1.2, 4.57, 1.38], "O83": [4.39, 0.93, -2.04]}}, "change of HSE06's formation energy in a cell of twice the area, eV": 0.0, "higher_forms_without_the_electronic_search": {"r²SCAN": [{"eV_higher": 0.27, "net_spin_moment_mu_B": 0, "new_bonds_angstrom": {"La6–O191": 2.93, "La8–O81": 2.57, "La18–O195": 2.62, "La22–O170": 2.75, "La29–O87": 2.57, "La30–O40": 2.89, "La30–Si122": 3.14, "La32–O194": 2.93, "Si122–O137": 1.7}, "broken_bonds_angstrom": {"La8–O168": 3.4, "La8–O195": 4.28, "La16–O87": 4.59, "La20–O73": 3.51, "La20–O178": 3.46, "La21–O170": 3.9, "La27–O55": 3.35, "La29–O137": 3.52, "La30–O51": 3.41, "La30–O83": 3.55, "O40–Si122": 3.54}}]}}], "to_add_to_HSE06's_formation_energies_eV": {"with O from amorphous La₂O₃ that is in equilibrium with the element La": -5.65}, "agreement_of_the_functionals": {"formation_energies_of_one_sign": "3 of 3"}, "run_times": ["r²SCAN relaxation in our DFT code, 14 runs (194 to 195 atoms): 94 to 741 s each on 16 vCPUs (AMD EPYC, AMD EPYC 9755, Intel Xeon).", "search of the defect's forms with the learned potential PET-MAD, 2 runs (194 atoms): 140 to 230 s each on 16 vCPUs (Intel Xeon).", "r²SCAN single point with a search for lower states in our DFT code, 4 runs (194 to 195 atoms): 114 to 177 s each on 16 vCPUs (AMD EPYC).", "r²SCAN rough single points on the proposed forms in our DFT code (194 atoms): 181 s on 16 vCPUs (Intel Xeon).", "relaxations with a learned potential, and not DFT, 6 runs (194 atoms): 8 to 17 s each on one shared H100.", "HSE06 relaxation in our DFT code, 5 runs (194 to 195 atoms): 438 to 1,356 s each on 16 vCPUs (AMD EPYC, Intel Xeon).", "HSE06 single point with a search for lower states in our DFT code (195 atoms): 28 s on one H200.", "HSE06 single point with a search for lower states in our DFT code, 2 runs (194 atoms): 541 to 848 s each on 32 vCPUs (AMD EPYC, Intel Xeon).", "HSE06 single point with a search for lower states in our DFT code, 4 runs (194 atoms): 29 to 42 s each on one H100.", "HISS single point with a search for lower states in our DFT code, 3 runs (194 atoms): 42 to 44 s each on one H100.", "HISS single point with a search for lower states in our DFT code (195 atoms): 43 s on one H200.", "TASK single point with a search for lower states in our DFT code, 4 runs (194 to 195 atoms): 116 to 303 s each on 16 vCPUs (AMD EPYC, AMD EPYC 9755).", "HSE06 relaxation in our DFT code, 4 runs (389 to 390 atoms): 36 to 238 s each on one H100."]}